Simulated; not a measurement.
{"formula": "LaCoRhSi2", "space_group": "I-4m2", "property": "magnetic moments under pressure", "method": {"name": "r²SCAN, from cells of slightly less and more volume with the shape and atoms relaxed, at 0 K", "program": "dft", "known_error": "In our tests of r²SCAN on three strongly magnetic metals, the net moment's fall with pressure was within 12% of the measured one in two of them, but three times too small in YFe₂, and in 29 crystals whose d ln m/d ln V was 1 or more, another meta-GGA found no magnetic order in half, and typically differed by a factor of two in the rest."}, "notes": ["The remaining notes are on the crystal's structure and ground state.", "r²SCAN puts the magnetic metals Cr, Fe and Co too low in energy beside many of their compounds, so one that has been made can seem unstable, most of all where that element is among its competing phases."], "caution": "The crystal's structure or ground state is in some doubt; see the notes after the results.", "structure": {"cell": {"a": 4.121, "c": 10.06}, "sites": [["La", "2a", 0, 0, 0], ["Co", "2c", 0, 0.5, 0.25], ["Rh", "2d", 0, 0.5, 0.75], ["Si", "4e", 0, 0, 0.3641]], "relaxed_in": "r²SCAN", "starting_structure": "a calculated one from the Alexandria database"}, "values": {"log_moment_slope_with_log_volume": 2.44, "hydrostatic_bulk_modulus_GPa": 117}, "ground_state": {"method": "r²SCAN", "program": "dft", "energy_above_hull_meV_per_atom": 17, "magnetic_order": "antiferromagnetic"}, "notes_on_the_results": {"notes": ["With 2% less and more volume (steps of 0.02 in ln V), and the shape and atoms relaxed, in the same magnetic order, the pressure changes by +2.48 and −2.20 GPa, which is a bulk modulus of 117 GPa. Each 1% of volume changes a by 0.26% and c by 0.48%.", "The integral of the spin density's size, which is 0.29 μB per atom, changes by −4.97% when squeezed and by +4.80% when stretched, so d ln m/d ln V is 2.44.", "The remaining notes are on the crystal's structure and ground state.", "Only some starts reach its moments, and DFT often gives such a metal moments that the real one lacks, so this one's may not be real."]}, "run_times": {"this_property": ["r²SCAN relaxation in a fixed cell, 8 runs (10 atoms, 576 k-points, spin-polarised): from 15 s (1 step) to 35 s (3 steps) on 16 vCPUs (AMD EPYC), summing to 3.7 min."]}}